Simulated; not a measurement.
{"title": "HF breaking the last Si–C back bond of (*CH₂)SiF(CH₃)₂, with H₂O as the proton's relay, on α-cristobalite SiO₂(101) with 4.9 single silanols per nm²", "sort": "cleavage of the last back bond", "process": "chemical etching, by neutral molecules or atoms in a vacuum, with no ions, light or solvent", "equation": "(*CH₂)SiF(CH₃)₂ + HF(g) + H₂O(g) → *CH₃ + H₂O(g) + SiF₂(CH₃)₂(g)", "notation": "A star marks an atom that is bound to the rest of the solid, a dot a dangling bond, and (g) one molecule or atom in the gas.", "surface": "α-cristobalite SiO₂(101) with 4.9 single silanols per nm². In place of one OH, a further Si atom with CH₃, CH₃ and F was bound to the surface through CH₂.", "molecules": ["HF, hydrogen fluoride", "H₂O, water"], "series": [{"series": "A molecule breaks one of a surface atom's bonds (the etchant: HF; the surface: α-cristobalite SiO₂(101) with 4.9 single silanols per nm²; the site: 1; the bond: to *CH₂ (a back bond); the atom's end groups: F(CH₃)₂; the atom's bonds to the solid: 1; the added atom: Si through CH₂)", "what_changes": "the proton's relay", "here": "H₂O"}, {"series": "A molecule breaks one of a surface atom's bonds (the etchant: HF; the proton's relay: H₂O; the surface: α-cristobalite SiO₂(101) with 4.9 single silanols per nm²; the site: 1; the bond: to *CH₂ (a back bond); the atom's bonds to the solid: 1; the added atom: Si through CH₂)", "what_changes": "the atom's end groups", "here": "F(CH₃)₂"}], "method": {"slab": "The slab was cut from the bulk crystal, with two sheets of tetrahedra. Its lowest layers are held at the bulk's places, and their cut bonds are capped with H. Its top was annealed with the learned potential PET-MAD-S 1.6, and r²SCAN+rVV10 then chose among several forms. For this record DFT relaxed all but the 40 held atoms of the slab's 123 (Si₃₃C₃H₂₃O₆₃F), in a periodic cell of 12.86 by 12.86 Å at 99° (1.63 nm²) that is 27.5 Å high. The cell's sides and the held atoms' places were set beforehand, with our DFT code, another plane-wave PAW code.", "dft": "Plane-wave PAW DFT in VASP 6.6.1, with a cutoff of 500 eV, the Γ point alone, Gaussian smearing of 0.01 eV and a dipole correction. Each gas is one molecule in a box, at the same cutoff. The PAW datasets are VASP's C_GW_new, F_GW_new, H_GW, O_GW_new and Si, whose projectors are applied in real space on slabs. Structures were converged on r²SCAN+rVV10's own forces, to 0.03 eV/Å unless a doubt says otherwise, by our optimiser, in which a learned potential only chooses the next point. Each energy is then a single point from a fresh start, with its total moment held at a whole number. Where a closed shell on a slab had orbitals that polarise easily, or a narrow gap, a start with opposed moments was tried too, and a triplet if that won, if the gap was narrow or, in r²SCAN+rVV10, if one atom had filled and empty levels close together. A molecule with a small gap was tried at other total moments. Other methods began from r²SCAN+rVV10's moments, and on a slab kept an open shell's total. The lowest state is given, and that search can miss a lower one. The values in HSE06-D3(BJ), rev-vdW-DF2 and RPBE are such single points on r²SCAN+rVV10's structures, and not those methods' own minima or saddles. RPBE has no dispersion term, so can put a state that dispersion binds, as it does a large adsorbed molecule, far too high. Short launches in RPBE start each run, seed its spins, and print the charges of r²SCAN+rVV10's orbitals, which they then hold still. Their energies and forces, of which VASP can warn, aren't used. HSE06's exact exchange is on VASP's coarser grid (PRECFOCK = Fast), which by an estimate puts about 1% of such cases off by 0.02 to 0.05 eV, or over 10% of a small value.", "search": "Paths were searched with the potential PET-MAD (PET-MAD-S 1.6, learned from r²SCAN without spin), with D3(BJ) added. From 1 choice of reacting atoms it relaxed 160 poses with the bonds half made, tried to climb from 10 of them to saddles, and drove the bonds from 16 other starts, and found 20 paths, repeats included. 6 of the lowest paths were then tried in DFT. The record gives one that runs downhill from the gas if there is one, and otherwise the lowest, preferring those without side reactions. Each saddle has a negative curvature in DFT, and was followed down on both sides. A lower path, or another reaction altogether, may exist. Any barrier between the gas and the path's start wasn't searched for in DFT. Beside those counts, a second search from 28 new starts, with another learned potential, offered DFT two further paths. The lowest product was also sought by a second search, from new starts. Adsorbed forms were then sought again, by 236 relaxations on PET-MAD, this time also keeping those in which a proton passes to a base. DFT relaxed none of the new forms.", "clusters": "A value “on a cluster” is the slab's in HSE06-D3(BJ), plus the named method's less HSE06-D3(BJ)'s on C3H14F2OSi2, which is cut from each structure around the reacting atoms, with H on its 3 cut bonds. A gas is its own cluster. Those runs are PySCF's, all-electron and scalar-relativistic (X2C), with density fitting and no counterpoise correction. The functionals are in x2c-TZVPPall with added diffuse functions, and the VV10 and rVV10 terms are evaluated on densities that were converged without them. CCSD(T) is on restricted Hartree–Fock orbitals in x2c-TZVPPall, with a frozen core, and without the empty natural orbitals that MP2 and HSE06 hardly fill. MP2 adds those orbitals and the step to x2c-QZVPPall with diffuse functions, without extrapolating. Whatever the cluster leaves out, such as most of a molecule's binding by dispersion, stays the hybrid's. As a test of the cut, the change from r²SCAN+rVV10 to HSE06-D3(BJ) in the barrier differs by 0.03 eV between cluster and slab, or 1% of that value. In six steps of deposition, ωB97M-V's values on a cluster lay a mean 0.07 eV (6%) from its values on the whole slab in our DFT code, mostly binding more, and 0.19 eV (25%) for one adsorption.", "zero_point_terms": "They are harmonic, from the vibrations of 19 atoms at and around the reacting bonds, with all the others held. DFT's are from central differences of 0.03 Å, which soften the turning of an X–H, so that a free H₂'s or HF's reads up to about 200i cm⁻¹. "}, "known_errors": ["Where 17 saddles from the same search were set against experiments, mostly for small molecules on silicon and metals, r²SCAN+rVV10's energy from the gas was off by 0.38 eV on average (70% of their mean size), and too low in 16. Against seven measured activation energies of eliminations from silanes, halodisilanes and germanes in the gas, r²SCAN+rVV10 with zero-point terms was off by 0.18 eV on average (8%), and missed our mark on the changes between like reactions (0.28 eV off, or about 100% of their mean size). On those molecules ωB97M-V (7%) and CCSD(T) (5%) met our marks. The highest step of one atom's removal didn't predict the measured activation energies of eight whole etches of Si and SiO₂, and missed our mark. Three of those, all by halogens or their atoms, had a stage for which no path to a stable product was found, and the other five were off by 0.8 eV on average (about 80%). These checks, and any counts of repeated searches, are from calculations in our DFT code, another code. The quickest 26 of 28 steps that were searched afresh in both codes had the same sort of outcome, though in one a search found only a part of the path. Their r²SCAN+rVV10 barriers and other energies differed by a mean 0.018 eV (under 2%), and by at most 0.05 eV but for two reaction energies (0.13 and 0.28 eV), whose searches probably found different products. The other 2 weren't compared.", "In a random 44 steps with a whole barrier, a harder search from another seed moved that by a mean 0.04 eV (3%), and lowered no highest saddle by over 0.05 eV, but in two it found only a barrier 0.3 or 0.5 eV (5 or 48%) higher. Of eight with a partial or stray path, it lowered one by 1.05 eV (75% of those barriers' mean). Of 11 with no barrier, it gave a saddle in one. ", "Energies are electronic ones, extrapolated to no smearing, with no zero-point, thermal or entropy terms and no spin–orbit coupling. They hold for this slab and coverage, and the slab's size wasn't varied for this case.", "A lower adsorbed form may still lie nearby. "], "reacting_bonds": {"mechanism_searched": "The reacting Si atom gains F, and the C atom from which it parts gains H. The proton goes by way of H₂O, which takes it and gives up one of its own.", "site_and_mechanism": "by a relay", "bonds_to_form": ["Si112–F124", "O126–H125", "C111–H127"], "bonds_to_break": ["F124–H125", "O126–H127", "Si112–C111"]}, "outcome": "One saddle was found on the path.", "values": [{"quantity": "barrier", "definition": "The energy of the saddle less that of the adsorbed complex. The path itself starts 0.30 eV above the latter, and no barrier between those two was calculated.", "eV": {"r²SCAN+rVV10": 1.9, "CCSD(T) on a cluster": 2.21, "HSE06-D3(BJ)": 2.1, "rev-vdW-DF2": 1.92, "RPBE": 2.26, "ωB97M-V on a cluster": 2.05}, "agreement": "The slab's 3 methods with dispersion span 0.20 eV, or 11% of r²SCAN+rVV10's value.", "zero_point_term_to_add_eV": {"r²SCAN+rVV10": -0.08}}, {"quantity": "saddle's energy from the gas", "definition": "The energy of the saddle less that of the reactants apart. It's negative where the saddle lies below the gas's level.", "eV": {"r²SCAN+rVV10": 0.55, "CCSD(T) on a cluster": 1.05, "HSE06-D3(BJ)": 0.84, "rev-vdW-DF2": 0.65, "RPBE": 1.48, "ωB97M-V on a cluster": 0.85}, "agreement": "The slab's 3 methods with dispersion agree on the sign, and span 0.29 eV, or 53% of r²SCAN+rVV10's value. RPBE, without dispersion, has the same sign as r²SCAN+rVV10.", "zero_point_term_to_add_eV": {"r²SCAN+rVV10": 0.11}}, {"quantity": "reverse barrier", "definition": "The energy of the saddle less that of the path's end.", "eV": {"r²SCAN+rVV10": 2.77, "CCSD(T) on a cluster": 3.15, "HSE06-D3(BJ)": 2.88, "rev-vdW-DF2": 2.7, "RPBE": 3.11, "ωB97M-V on a cluster": 2.95}, "agreement": "The slab's 3 methods with dispersion span 0.18 eV, or 6% of r²SCAN+rVV10's value.", "zero_point_term_to_add_eV": {"r²SCAN+rVV10": -0.08}}, {"quantity": "adsorption energy", "definition": "The energy of the adsorbed complex less that of the reactants apart. It's negative where the gas binds, before it reacts. Only places near the reacting sites were searched.", "eV": {"r²SCAN+rVV10": -1.35, "CCSD(T) on a cluster": -1.16, "HSE06-D3(BJ)": -1.25, "rev-vdW-DF2": -1.28, "RPBE": -0.79, "ωB97M-V on a cluster": -1.21}, "agreement": "The slab's 3 methods with dispersion agree on the sign, and span 0.10 eV, or 7% of r²SCAN+rVV10's value. RPBE, without dispersion, has the same sign as r²SCAN+rVV10.", "zero_point_term_to_add_eV": {"r²SCAN+rVV10": 0.19}}, {"quantity": "reaction energy", "definition": "The energy of the products apart less that of the reactants apart. It's negative where the step releases energy. The surface after was relaxed from this path's end, and may not be in its lowest form.", "eV": {"r²SCAN+rVV10": -1.11, "CCSD(T) on a cluster": -1.05, "HSE06-D3(BJ)": -0.95, "rev-vdW-DF2": -1.04, "RPBE": -1.53, "ωB97M-V on a cluster": -1.03}, "agreement": "The slab's 3 methods with dispersion agree on the sign, and span 0.16 eV, or 14% of r²SCAN+rVV10's value. RPBE, without dispersion, has the same sign as r²SCAN+rVV10.", "zero_point_term_to_add_eV": {"r²SCAN+rVV10": 0.07}}, {"quantity": "reaction energy to the lowest product found", "definition": "The same equation's energy, to the lowest product of a separate search over sites and conformers, which a learned potential proposed and DFT relaxed. No path to that product was calculated. This case's series take this value. Its route or site: by a relay. In it C111 is bonded to H122, H127, H123 and Si81; H127 is bonded to C111.", "eV": {"r²SCAN+rVV10": -1.17, "HSE06-D3(BJ)": -1.0, "rev-vdW-DF2": -1.1, "RPBE": -1.57}, "agreement": "The slab's 3 methods with dispersion agree on the sign, and span 0.17 eV, or 15% of r²SCAN+rVV10's value. RPBE, without dispersion, has the same sign as r²SCAN+rVV10."}, {"quantity": "reaction energy before anything leaves", "definition": "The energy of the path's end less that of the reactants apart.", "eV": {"r²SCAN+rVV10": -2.21, "CCSD(T) on a cluster": -2.1, "HSE06-D3(BJ)": -2.03, "rev-vdW-DF2": -2.05, "RPBE": -1.63, "ωB97M-V on a cluster": -2.1}, "agreement": "The slab's 3 methods with dispersion agree on the sign, and span 0.18 eV, or 8% of r²SCAN+rVV10's value. RPBE, without dispersion, has the same sign as r²SCAN+rVV10.", "zero_point_term_to_add_eV": {"r²SCAN+rVV10": 0.19}}, {"quantity": "desorption energy of what leaves", "definition": "The energy of the products apart less that of the path's end. It includes the surface's relaxation afterwards, and no barrier to it was searched for.", "eV": {"r²SCAN+rVV10": 1.11, "CCSD(T) on a cluster": 1.06, "HSE06-D3(BJ)": 1.09, "rev-vdW-DF2": 1.01, "RPBE": 0.1, "ωB97M-V on a cluster": 1.07}, "agreement": "The slab's 3 methods with dispersion agree on the sign, and span 0.10 eV, or 9% of r²SCAN+rVV10's value. RPBE, without dispersion, has the same sign as r²SCAN+rVV10.", "zero_point_term_to_add_eV": {"r²SCAN+rVV10": -0.12}}], "rate_constants": {"about": "log₁₀ of rates in s⁻¹ over one saddle at one site, by harmonic transition-state theory. Each takes its method's energies, and r²SCAN+rVV10's quantum vibrations of the atoms that the zero-point terms cover, with those under 50 cm⁻¹ raised to that. The spread is that of the methods with dispersion. It isn't the whole error, since tunnelling, other paths, anharmonic motion and the other atoms' entropy are left out. None is given where a barrier is too low for the theory, or from a molecule that the method binds by under 3kT. They haven't been checked against measurements, and aren't rates of growth or etching.", "tables": [{"of": "From the adsorbed complex over the saddle. The molecule can desorb instead, so this doesn't rank gases by how readily they react.", "rates": [{"celsius": 25, "log10_per_second": {"r²SCAN+rVV10": -18.6, "CCSD(T) on a cluster": -23.8, "HSE06-D3(BJ)": -21.9, "rev-vdW-DF2": -18.9, "RPBE": -24.7, "ωB97M-V on a cluster": -21.1}, "spread_in_decades": 5.2}, {"celsius": 250, "log10_per_second": {"r²SCAN+rVV10": -5.4, "CCSD(T) on a cluster": -8.4, "HSE06-D3(BJ)": -7.3, "rev-vdW-DF2": -5.6, "RPBE": -8.9, "ωB97M-V on a cluster": -6.8}, "spread_in_decades": 3.0}, {"celsius": 600, "log10_per_second": {"r²SCAN+rVV10": 1.7, "CCSD(T) on a cluster": -0.1, "HSE06-D3(BJ)": 0.5, "rev-vdW-DF2": 1.5, "RPBE": -0.4, "ωB97M-V on a cluster": 0.8}, "spread_in_decades": 1.8}]}, {"of": "Backwards from the path's end over the saddle. The molecule can desorb instead, so this doesn't rank gases by how readily they react.", "rates": [{"celsius": 25, "log10_per_second": {"r²SCAN+rVV10": -34.1, "CCSD(T) on a cluster": -40.6, "HSE06-D3(BJ)": -35.9, "rev-vdW-DF2": -32.9, "RPBE": null, "ωB97M-V on a cluster": -37.1}, "spread_in_decades": 7.7}, {"celsius": 250, "log10_per_second": {"r²SCAN+rVV10": -14.8, "CCSD(T) on a cluster": -18.5, "HSE06-D3(BJ)": -15.9, "rev-vdW-DF2": -14.1, "RPBE": null, "ωB97M-V on a cluster": -16.6}, "spread_in_decades": 4.4}, {"celsius": 600, "log10_per_second": {"r²SCAN+rVV10": -4.6, "CCSD(T) on a cluster": -6.8, "HSE06-D3(BJ)": -5.2, "rev-vdW-DF2": -4.2, "RPBE": null, "ωB97M-V on a cluster": -5.6}, "spread_in_decades": 2.6}]}]}, "states": {"about": "All of these are r²SCAN+rVV10's, unless a key names another method. An atom's number is its place in the cell, and a bonded neighbour is any atom within about 1.3 times the sum of the covalent radii, which at a saddle can be a mere contact. Energies count from the surface before the step, with any arriving gas far away. An imaginary wavenumber is from DFT's curvature along a direction that the optimiser's model gave, so its size is roughly a lower limit. Stiff vibrations are the harmonic ones above 1300 cm⁻¹, of the atoms around the reacting bonds alone. A slab's gap and edges are those of the whole thin slab at its k-points, surface states and underside included, so they aren't the material's own. Where a molecule has no bound empty level, its LUMO is a state of its box. The dipole is the whole cell's, and is positive where its positive end is on top. Bader's charges are from VASP's smooth valence density, in basins that critic2 found, and in tests lay up to 0.23 e from those of our DFT code (about 6% of Si's, and 10% of H's). ", "in_order": [{"state": "the surface before the step", "is": "a minimum", "lengths_Å": {"Si112–C111": 1.86}, "bonded_neighbours_Å": {"C111": "H123 1.10, H122 1.10, Si81 1.84, Si112 1.86", "Si112": "F121 1.65, C113 1.85, C117 1.85, C111 1.86"}, "bader_charges_e": {"C111": -1.5, "Si112": 2.89}, "gap_eV": {"r²SCAN+rVV10": 6.52, "HSE06-D3(BJ)": 7.31}, "band_edges_from_the_vacuum_eV": {"r²SCAN+rVV10": {"highest_filled": -7.63, "lowest_empty": -1.11}, "HSE06-D3(BJ)": {"highest_filled": -8.32, "lowest_empty": -1.01}}, "dipole_e_Å": 0.34, "angles_deg": {"Si112–C111–Si81": 113}}, {"state": "the first arriving gas", "is": "a molecule of HF", "lengths_Å": {"F124–H125": 0.92}, "stiff_vibrations_per_cm": [4055], "bonded_neighbours_Å": {"F124": "H125 0.92", "H125": "F124 0.92"}, "bader_charges_e": {"F124": -0.77, "H125": 0.77}, "homo_lumo_gap_eV": {"r²SCAN+rVV10": 9.72, "HSE06-D3(BJ)": 10.73}}, {"state": "the second arriving gas", "is": "a molecule of H₂O", "lengths_Å": {"O126–H127": 0.96}, "stiff_vibrations_per_cm": [1629, 3778, 3882], "bonded_neighbours_Å": {"O126": "H127 0.96, H128 0.96", "H127": "O126 0.96"}, "bader_charges_e": {"O126": -1.25, "H127": 0.62}, "homo_lumo_gap_eV": {"r²SCAN+rVV10": 7.19, "HSE06-D3(BJ)": 7.95}}, {"state": "the adsorbed complex", "is": "a minimum off the path, the lowest that was found with the gas whole, which may lie at another site", "energy_eV": -1.35, "lengths_Å": {"O126–H125": 1.45, "F124–H125": 0.99, "O126–H127": 0.98, "F124–H102": 1.68, "H127–O97": 1.83}, "bonded_neighbours_Å": {"O97": "H101 0.97, Si73 1.64", "H102": "O98 0.98", "F124": "H125 0.99", "H125": "F124 0.99", "O126": "H128 0.97, H127 0.98", "H127": "O126 0.98"}, "bader_charges_e": {"O97": -1.5, "H102": 0.71, "F124": -0.82, "H125": 0.77, "O126": -1.32, "H127": 0.71, "sum over the atoms from the gas": -0.01}, "gap_eV": {"r²SCAN+rVV10": 6.09, "HSE06-D3(BJ)": 6.93}, "dipole_e_Å": 0.01}, {"state": "the path's start", "is": "a minimum", "energy_eV": -1.05, "lengths_Å": {"Si112–F124": 3.16, "O126–H125": 1.53, "C111–H127": 2.96, "F124–H125": 0.97, "O126–H127": 0.97, "Si112–C111": 1.86}}, {"state": "the saddle", "is": "a saddle", "energy_eV": 0.55, "lengths_Å": {"Si112–F124": 1.73, "O126–H125": 0.98, "C111–H127": 1.31, "F124–H125": 1.84, "O126–H127": 1.37, "Si112–C111": 2.02}, "angles_deg": {"H125–F124–Si112": 111, "C111–Si112–F124": 87, "F124–H125–O126": 129, "H127–O126–H125": 93, "O126–H127–C111": 169, "Si112–C111–H127": 84}, "imaginary_wavenumber_per_cm": 668, "bonded_neighbours_Å": {"C111": "H122 1.10, H123 1.11, H127 1.31, Si81 1.87, Si112 2.02", "Si112": "F124 1.73, F121 1.81, C113 1.87, C117 1.87, C111 2.02", "F124": "Si112 1.73", "H125": "O126 0.98", "O126": "H128 0.98, H125 0.98", "H127": "C111 1.31"}, "bader_charges_e": {"C111": -1.33, "Si112": 2.95, "F124": -0.88, "H125": 0.71, "O126": -1.26, "H127": 0.46}, "gap_eV": {"r²SCAN+rVV10": 5.74, "HSE06-D3(BJ)": 6.56}, "dipole_e_Å": -0.02}, {"state": "the path's end", "is": "a minimum", "energy_eV": -2.21, "lengths_Å": {"Si112–F124": 1.59, "O126–H125": 0.96, "C111–H127": 1.09, "F124–H125": 6.34, "O126–H127": 4.4, "Si112–C111": 4.59}, "bonded_neighbours_Å": {"C111": "H122 1.09, H127 1.09, H123 1.09, Si81 1.83", "Si112": "F124 1.59, F121 1.62, C117 1.83, C113 1.84", "F124": "Si112 1.59", "H125": "O126 0.96", "O126": "H125 0.96, H128 0.98", "H127": "C111 1.09"}, "bader_charges_e": {"C111": -0.69, "Si112": 3.02, "F124": -0.85, "H125": 0.64, "O126": -1.32, "H127": -0.05}, "gap_eV": {"r²SCAN+rVV10": 6.35, "HSE06-D3(BJ)": 7.34}, "dipole_e_Å": 0.48}, {"state": "the surface after the step", "is": "a minimum", "lengths_Å": {"C111–H127": 1.09}, "stiff_vibrations_per_cm": [1432, 1440, 3028, 3110, 3120], "bonded_neighbours_Å": {"C111": "H122 1.09, H123 1.09, H127 1.09, Si81 1.83", "H127": "C111 1.09"}, "bader_charges_e": {"C111": -0.66, "H127": -0.06}, "gap_eV": {"r²SCAN+rVV10": 6.58, "HSE06-D3(BJ)": 7.49}, "band_edges_from_the_vacuum_eV": {"r²SCAN+rVV10": {"highest_filled": -7.96, "lowest_empty": -1.38}, "HSE06-D3(BJ)": {"highest_filled": -8.8, "lowest_empty": -1.32}}, "dipole_e_Å": 0.16}, {"state": "the first leaving gas", "is": "a molecule of H₂O", "lengths_Å": {"O126–H125": 0.96}, "stiff_vibrations_per_cm": [1635, 3780, 3884], "bonded_neighbours_Å": {"H125": "O126 0.96", "O126": "H125 0.96, H128 0.96"}, "bader_charges_e": {"H125": 0.61, "O126": -1.24}, "homo_lumo_gap_eV": {"r²SCAN+rVV10": 7.19, "HSE06-D3(BJ)": 7.95}}, {"state": "the second leaving gas", "is": "a molecule of SiC₂H₆F₂", "lengths_Å": {"Si112–F124": 1.59}, "bonded_neighbours_Å": {"Si112": "F124 1.59, F121 1.59, C113 1.84, C117 1.84", "F124": "Si112 1.59"}, "bader_charges_e": {"Si112": 3.05, "F124": -0.85}, "homo_lumo_gap_eV": {"r²SCAN+rVV10": 7.61, "HSE06-D3(BJ)": 7.99}}]}, "structures": {"about": "Positions in Å of the reacting groups and the atoms that hold them, with the vacuum along +z. The minima and saddles are r²SCAN+rVV10's. The slab is periodic in its plane, so two bonded atoms may be printed a cell apart.", "the path's start": "Si81 5.13 12.33 12.82; C111 4.89 11.53 14.45; Si112 4.18 12.55 15.83; C113 3.76 11.57 17.34; H114 4.66 11.17 17.80; H115 3.25 12.19 18.08; H116 3.10 10.74 17.08; C117 5.08 14.13 16.12; H118 5.12 14.74 15.20; H119 4.61 14.72 16.90; H120 6.11 13.92 16.42; F121 2.68 12.99 15.25; H122 4.26 10.64 14.30; H123 5.88 11.18 14.78; F124 6.93 11.39 16.88; H125 6.88 10.47 16.56; O126 6.75 9.06 15.97; H127 6.06 8.96 15.30; H128 7.56 8.80 15.50", "the saddle": "Si81 5.10 12.32 12.73; C111 4.94 11.31 14.30; Si112 4.65 12.70 15.74; C113 4.06 12.03 17.38; H114 4.82 12.11 18.15; H115 3.16 12.55 17.70; H116 3.79 10.97 17.29; C117 4.75 14.53 15.38; H118 4.50 14.77 14.34; H119 4.01 15.04 16.00; H120 5.74 14.94 15.60; F121 2.95 12.68 15.11; H122 4.11 10.64 14.06; H123 5.88 10.82 13.95; F124 6.33 12.53 16.10; H125 6.78 10.77 16.43; O126 6.35 9.95 16.11; H127 5.52 10.64 15.25; H128 7.00 9.47 15.56", "the path's end": "Si81 5.10 12.25 12.85; C111 4.92 11.55 14.54; Si112 4.36 15.88 15.97; C113 5.47 15.46 17.37; H114 6.43 15.97 17.26; H115 5.04 15.76 18.33; H116 5.66 14.38 17.40; C117 3.98 17.66 15.73; H118 3.17 17.80 15.01; H119 3.68 18.13 16.67; H120 4.86 18.18 15.36; F121 2.96 15.08 16.18; H122 4.16 10.77 14.56; H123 5.88 11.12 14.84; F124 4.95 15.22 14.65; H125 6.30 9.24 16.24; O126 6.51 8.39 15.84; H127 4.66 12.34 15.25; H128 7.36 8.50 15.37"}, "run_times": ["relaxations with the learned potential PET-MAD and D3(BJ) (123 atoms): 266 s on 8 vCPUs (AMD EPYC).", "search for the step's paths with the learned potential PET-MAD and D3(BJ) (128 atoms): 6,693 s on 16 vCPUs (AMD EPYC).", "starts for a second search with the learned potential PET-MAD and D3(BJ) (128 atoms): 384 s on 8 vCPUs (AMD EPYC).", "searches for saddles and their ends with a learned potential, and not DFT (128 atoms): 297 s on one shared H100.", "single points on a second search's paths with the learned potential PET-MAD and D3(BJ) (128 atoms): 260 s on 4 vCPUs (Intel Xeon).", "search for the lowest product with the learned potential PET-MAD and D3(BJ), 2 runs (125 to 128 atoms): 537 to 585 s each on 16 vCPUs (AMD EPYC).", "first guesses at the step's saddles with the learned potential PET-MAD and D3(BJ) (125 atoms): 368 s on 16 vCPUs (Intel Xeon).", "relaxations with a learned potential, and not DFT (114 atoms): 28 s on one shared H100.", "checks of the proposed structures with the learned potential PET-MAD and D3(BJ) (125 atoms): 73 s on 8 vCPUs (AMD EPYC).", "search for adsorbed complexes with the learned potential PET-MAD and D3(BJ), 2 runs (128 atoms): 731 to 944 s each on 16 vCPUs (AMD EPYC, Intel Xeon).", "single points of a molecule or a capped cluster in HSE06-D3(BJ), ωB97M-V, r²SCAN+rVV10, in a triple-zeta basis, in PySCF, 9 runs (2 to 22 atoms): 10 to 246 s each on 8 vCPUs (AMD EPYC, Intel Xeon).", "CCSD(T) of a molecule or a capped cluster in a triple-zeta basis, with MP2 in a quadruple-zeta one, in PySCF, 6 runs (2 to 17 atoms): 6 to 184 s each on 8 vCPUs (AMD EPYC, Intel Xeon).", "CCSD(T) of a molecule or a capped cluster in a triple-zeta basis, with MP2 in a quadruple-zeta one, in PySCF, 3 runs (22 atoms): 471 to 762 s each on 16 vCPUs (AMD EPYC, Intel Xeon)."]}